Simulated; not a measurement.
{"property": "migration barrier of a dopant or an impurity", "host": "Y2O3", "host_structure": "bixbyite", "guest": "H", "defect": "interstitial H", "charge": -1, "unpaired_electrons": 0, "choice_of_charge": "A rough first look in r²SCAN tried the charges +1 and −1. This one was taken as the lowest of those over part of the gap. It needn't be the stable one at a given Fermi level.", "definition": "The highest point of the lowest path that was found on which the guest can travel without end in at least one direction, counted from the defect's lowest form (a form is a relaxed local minimum), at a fixed charge and spin. As for diffusion in equilibrium, the path needn't pass through that form, though a guest that starts there has to get out of it first. The guest may take a host atom's site while that atom stays beside it (within 3.3 Å for the lowest form, unless the path has a lower one, and about 4.7 Å on the way, or 0.3 Å more in the larger cell). It leaves out the energy to form the defect, and any trapping at others.", "method": "Plane-wave PAW DFT in our DFT code, on the host's r²SCAN lattice, with the supercell fixed and all atoms free. Forms were relaxed from many starts and joined by climbing-image elastic bands, in r²SCAN at 420 eV, in 80 sites with one mean-value k-point. The search then went on from its low forms and hops in 320 sites with the Γ point. In all it took 79 relaxations and 47 bands in r²SCAN. r²SCAN's barrier is from single points on the deciding structures, at 520 eV with one mean-value k-point. HSE06's adds to each of those the change from r²SCAN to HSE06 in the 80-site cell, where both relaxed the forms and the bands. HSE06 had no search of its own. The barrier has no spin polarisation. Single points at 420 eV, with the searches' k-points, then tested the lowest form and the highest saddle against r²SCAN's triplet and, if that lay under 2.5 eV above, against a start with opposite spins. Warnings about magnetism can come from those. A charged cell has a uniform background, and no correction, which would nearly cancel in a barrier. There is no zero-point, thermal, spin–orbit or added dispersion term.", "known_errors": "Against measured barriers of interstitials, r²SCAN missed 13 in covalent semiconductors, mostly silicon, by 0.11 eV on average (at worst 0.75 too low); 5 of H, Li and He in TiO₂, SnO₂ and In₂O₃ by 0.42 eV on average (at worst 1.15 too low); and 10 loosely measured ones, most in nitrides, by 0.43 eV on average (at worst 1.15 too low). HSE06 did about as well. None was of a halogen or in HfO₂, ZrO₂ or Al₂O₃, and a measured barrier can include trapping or be along a harder direction. The search can miss a lower form or path. A second one, with other random starts and twice the effort, moved 3 of 97 barriers by over 0.1 eV. VASP, on the same structures, came within 0.02 eV of 18 r²SCAN barriers of closed-shell defects in hosts with a gap, on average, and 0.11 at worst.", "doubts": ["Some of these results are doubtful; see the notes after them."], "migration_barrier_eV": {"r2SCAN": 1.62, "HSE06": 1.61}, "r2SCAN_barrier_is_for_travel": "in all three dimensions", "directions": {"about": "These are r²SCAN's as relaxed, and those by extent count from form A. Directions and planes are in the conventional cell, and stand for their equivalents, which together may span more dimensions than one path does. All but the lowest had a lighter search, and so are upper bounds.", "r2SCAN_barriers_by_extent_of_travel_eV": {"in all three dimensions": 1.62}}, "path": {"about": "Structures and energies here are r²SCAN's as relaxed, before the final single points, and energies count from form A. A letter stands for all of a form's copies by symmetry, and a hop may be taken either way. Up to five of the lowest forms are listed, with those on the path. Other atoms than those named may lie well off their sites.", "forms": {"A": {"r2SCAN_energy_eV": 0.0, "is": "H between the sites. Nearest to the guest are 4 Y at 2.30 to 2.31 Å and 6 O at 2.54 to 2.60 Å."}, "B": {"r2SCAN_energy_eV": 0.96, "is": "H 0.3 Å from a site of O, with a displaced O atom 2.5 Å from it. Nearest to the guest are 4 Y at 2.23 to 2.51 Å and 2 O at 2.53 to 2.70 Å."}, "C": {"r2SCAN_energy_eV": 1.04, "is": "H on a site of O, with a displaced O atom 2.6 Å from it. Nearest to the guest are 4 Y at 2.21 to 2.48 Å and 2 O at 2.57 to 2.69 Å."}, "D": {"r2SCAN_energy_eV": 1.55, "is": "H between the sites. Nearest to the guest are 1 Y at 2.12 Å, 6 O at 2.27 to 2.57 Å and 2 Y at 2.33 to 2.43 Å."}}, "hops": [{"hop": 1, "between": ["A", "A"], "largest_moves": "H by 3.8 Å", "r2SCAN_energies_along_it_eV": [0.0, 0.47, 1.51, 1.57, 1.55, 1.62, 1.17, 0.47, 0.0], "is_the_highest": true}], "a_sequence_of_hops_that_repeats": [1], "at_the_highest_saddle": "Nearest to the guest are 2 Y at 2.12 to 2.18 Å, 3 O at 2.20 to 2.29 Å and 1 Y at 2.49 Å."}, "r2SCAN_as_relaxed_by_sites_in_the_supercell_eV": {"80": 1.57, "320": 1.62}, "structures": {"about": "The cells are the host's r²SCAN ones. The atoms are those within 4.5 Å of the guest, in Å from it, as r²SCAN relaxed them. The saddle needn't lie beside the lowest form.", "space_group": "Ia-3 (206)", "conventional_cell_ang": [[10.609, 0.0, 0.0], [0.0, 10.609, 0.0], [0.0, 0.0, 10.609]], "supercell_ang": [[-10.609, 10.609, 10.609], [10.609, -10.609, 10.609], [10.609, 10.609, -10.609]], "lowest_form": ["H 0.00 0.00 0.00", "Y 1.48 1.13 1.35", "Y 1.13 -1.35 -1.48", "Y -1.35 1.48 -1.13", "Y -1.33 -1.33 1.33", "O -0.45 -0.05 -2.50", "O 2.50 -0.45 0.05", "O -0.05 2.50 0.45", "O -0.05 0.07 2.60", "O 0.07 -2.60 0.05", "O -2.60 -0.05 -0.07", "O 2.81 2.47 -0.07", "O 0.07 2.81 -2.47", "O 2.47 0.07 -2.81", "O 2.81 -0.08 2.92", "O -0.08 -2.92 -2.81", "O -2.92 2.81 0.08", "O -0.39 -2.80 2.91", "O -2.91 -0.39 2.80", "O -2.80 -2.91 0.39", "Y 3.88 0.85 -1.20", "Y 0.85 1.20 -3.88", "Y 1.20 3.88 -0.85", "Y 1.21 -1.45 3.77", "Y -1.45 -3.77 -1.21", "Y -3.77 1.21 1.45", "Y 3.89 -1.45 1.46", "Y -1.46 3.89 1.45", "Y -1.45 -1.46 -3.89", "Y -4.11 -1.45 -0.87", "Y 0.87 -4.11 1.45", "Y -1.45 0.87 4.11"], "highest_saddle": ["H 0.00 0.00 0.00", "Y 0.39 0.16 -2.08", "Y -2.05 0.14 0.73", "O -1.33 1.49 -0.90", "O 1.70 -1.33 -0.73", "O -0.54 -1.34 1.78", "Y 0.42 2.42 0.40", "O 1.84 1.65 -1.19", "O -0.89 1.63 2.08", "Y 0.50 -2.80 0.44", "O 2.01 1.20 1.73", "Y 0.50 0.14 3.09", "Y 3.13 0.15 0.09", "O -3.30 -0.90 -0.84", "O -0.91 -1.32 -3.24", "O -0.89 -3.64 -1.16", "O -0.58 1.57 -3.71", "O 1.95 -0.86 -3.56", "Y -2.51 -2.49 -2.22", "Y -1.90 2.93 -2.30", "O -3.42 -1.34 2.04", "O -0.55 4.16 -0.73", "O -3.76 1.54 1.60", "Y 2.82 -2.49 -2.23", "Y -1.82 -2.50 3.13"]}, "notes_on_the_results": {"doubts": ["The lowest form's or the saddle's largest moves, in the smaller cell and then in HSE06, add up to over 0.8 Å, so HSE06's value is less sure."]}, "warnings_in_any_run_including_those_set_aside": {"cutoff_below_recommended": "The cutoff of 420 eV is below the recommended 500 eV.", "neb_end_point": "The first end point is at least 1.488 eV higher than another geometry on the same side of the energy maximum, so the barrier from this end point is underestimated."}, "run_times": ["a first look at one charge, with several r²SCAN relaxations side by side, in our DFT code (81 atoms): 213 s on 16 vCPUs (AMD EPYC).", "a stretch of the search, which is many r²SCAN relaxations and elastic bands, in our DFT code, 3 runs (81 to 321 atoms): 565 to 3,555 s each on 16 vCPUs (AMD EPYC).", "r²SCAN single point, in our DFT code, 2 runs (81 atoms): 15 to 21 s each on 16 vCPUs (AMD EPYC).", "r²SCAN single point, at the higher cutoff and on the finer mesh, in our DFT code, 2 runs (321 atoms): 151 to 173 s each on 16 vCPUs (AMD EPYC).", "relaxations in r²SCAN and then in HSE06, in our DFT code (81 atoms): 79 s on 16 vCPUs (AMD EPYC).", "elastic bands in r²SCAN and then in HSE06, with their ends' relaxations, in our DFT code (81 atoms): 433 s on 16 vCPUs (AMD EPYC).", "HSE06 single point, in our DFT code (81 atoms): 55 s on 16 vCPUs (AMD EPYC).", "r²SCAN single points that test a closed shell against spin-polarised states, in our DFT code, 3 runs (81 to 321 atoms): 47 to 364 s each on 16 vCPUs (AMD EPYC)."]}